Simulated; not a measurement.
{"formula": "MnNi4Pd", "space_group": "F-43m", "property": "plasma frequency and Fermi velocity", "method": {"name": "r²SCAN", "program": "The DFT code and BoltzTraP2 26.3.1", "known_error": "In our tests on 28 metals, its plasma frequencies missed the measured ones by 13% in the median and were mostly too high, most of all in the magnets Fe and FeSn, at 1.7 and 2.6 times the measured."}, "notes": ["BoltzTraP2 interpolated the bands from 104 irreducible k-points. The sums over the Fermi surface are at 300 K, without spin–orbit coupling. The plasma frequency is Drude's, unscreened. All electrons are taken to have one mean free path λ, which isn't calculated. Correlations that make electrons heavier are left out.", "These are the figures of the magnetic order that is given, and can change much with that order.", "The remaining notes are on the crystal's structure and ground state.", "r²SCAN can give a metal moments that are too large, or that the real one lacks, and can choose the wrong order."], "structure": {"cell": {"a": 6.611}, "sites": [["Mn", "4a", 0, 0, 0], ["Ni", "16e", 0.6246, 0.6246, 0.6246], ["Pd", "4c", 0.25, 0.25, 0.25]], "relaxed_in": "r²SCAN", "starting_structure": "a calculated one from the Alexandria database"}, "values": {"plasma_frequency_eV": 4.83, "rms_fermi_velocity_1e5_m_per_s": 3.43, "resistivity_times_mean_free_path_1e-16_ohm_m2": 9.31, "spin_polarisation_of_current_percent": 39}, "ground_state": {"method": "r²SCAN", "program": "dft", "energy_above_hull_meV_per_atom": 105, "magnetic_order": "ferromagnetic"}, "notes_on_the_results": {"notes": ["The mean plasma frequency is 4.02 eV for the majority spin and 2.67 eV for the minority spin, which add in squares. In these sums the two spins have 0.14 and 0.77 states per eV and atom, with root-mean-square velocities of 7.30 and 2.06 × 10⁵ m/s. With one relaxation time, the current's spin polarisation is 39%, in favour of the majority spin."]}, "run_times": {"this_property": ["r²SCAN single point with band energies, 2 runs (6 atoms, 11×11×11 k-mesh, spin-polarised): 13 s (bands at 45 k-points) and 19 s (bands at 104 k-points) on 4 vCPUs (AMD EPYC).", "r²SCAN single point with band energies (6 atoms, 11×11×11 k-mesh, bands at 320 k-points, spin-polarised): 14 s on 16 vCPUs (AMD EPYC).", "BoltzTraP2, band interpolation and Boltzmann transport, 2 runs (6 atoms, 16 bands): 46 s (104 irreducible k-points) and 56 s (45 irreducible k-points) on 4 vCPUs (AMD EPYC).", "Together these used 13 vCPU-minutes."]}}